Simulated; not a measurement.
{"formula": "Cu2HgSnSe4", "space_group": "I-42m", "property": "electron–phonon coupling and superconductivity", "method": {"name": "An attempt at harmonic phonons and their coupling to the electrons by linear response in PBEsol, with spin–orbit coupling, and then at the isotropic Eliashberg equations, with an assumed μ* of 0.13, the conventional value (arXiv:cond-mat/9604124), which we take at the phonons' root mean square energy", "program": "dft"}, "notes": ["The second relaxation has no spin–orbit coupling.", "It's in PBEsol since we don't run r²SCAN's linear response with spin–orbit coupling.", "The remaining notes are on the crystal's structure and ground state.", "r²SCAN puts Cu's and Ag's filled d levels too high, so such a compound's gap is typically 0.6 to 1.1 eV too narrow, and can close."], "caution": "Some of these results are doubtful; see the notes after them.", "values": {"electron_phonon_coupling_lambda": null, "superconducting_temperature_K": null}, "structure": {"cell": {"a": 5.864, "c": 11.482}, "sites": [["Cu", "4d", 0, 0.5, 0.25], ["Hg", "2a", 0, 0, 0], ["Sn", "2b", 0, 0, 0.5], ["Se", "8i", 0.2425, 0.2425, 0.3582]], "relaxed_in": "r²SCAN", "starting_structure": "a measured one from the Crystallography Open Database"}, "ground_state": {"method": "r²SCAN", "program": "dft", "energy_above_hull_meV_per_atom": 0, "magnetic_order": "none"}, "notes_on_the_results": {"notes": ["No value is given. It is a semimetal or a poor metal, with a plasma energy of 0.5 eV in PBEsol, whose few carriers depend too much on the functional and the mesh. There were 2 runs, in which the phonons' mesh, the k-points and the Fermi surface's mesh stood for supercells of the following widths. At 11, 34 and 91 Å, some phonons came out imaginary between the calculated wavevectors. At 16, 33 and 98 Å, the plasma energy was too low, and λ was 0.031.", "The run's numbers follow all the same. They may be far off.", "The DFT code relaxed the crystal again in PBEsol, where its volume is 2.2% smaller. Linear response gave its harmonic phonons and their coupling to the electrons, with spin–orbit coupling, on a mesh that stands for a supercell 16 Å wide. The electrons' smearing of 0.4 eV, with which the phonons were calculated, can hide a weak charge-density wave. For the sums over the Fermi surface, the phonons and their coupling were interpolated onto a much denser mesh.", "Coupling: λ = 0.03, with 0.04 states per eV per atom at PBEsol's Fermi level. The phonons that couple have a logarithmic mean of 10.5 meV and a root mean square of 15.9 meV, so λ⟨ω²⟩ = 8 meV². That product goes inversely as the mass of the atoms that move, so it weighs light atoms most, and compares the strength of scattering only between crystals of like masses. The highest phonon is 28.3 meV.", "Phonons under 14.1 meV give half of λ. By wavevector, the 3% of the zone that couples most strongly gives half. The three lowest of the 24 branches give 18%. By the atoms that move, Cu gives 0.01, Hg gives 0.00, Sn gives 0.00 and Se gives 0.01.", "Transition: the isotropic Eliashberg equations give none down to 0.1 K with an assumed repulsion of μ* = 0.13, or even 0.10.", "The coupling makes the electrons 1 + λ = 1.03 times as heavy, and with that their heat capacity over the temperature is γ = 0.71 mJ/(mol K²) per formula unit. The bands alone give a plasma energy of E = 0.5 eV and a Fermi speed of v = 0.24 × 10⁶ m/s, in the mean over directions. With no isotropic transition, no gap, penetration depth or coherence length is given.", "With an eighth of the points on the mesh for the Fermi surface, λ comes out 5% higher. The density of states on the mesh for the Fermi surface is 4% above the converged one, so λ is probably about as much too high. The figure that is given for the states at the Fermi level is the converged one, and not the mesh's. These numbers are from the run at 16, 33 and 98 Å. At q = (0.5, 0, 0.5) in the reciprocal axes of the cell that is given, where a distortion would double the primitive cell, the phonons are merely interpolated, so an instability there could be missed."], "on_the_method": {"known_error": "In our tests on 11 heavy superconductors it gave 0.4 to 3.4 times the measured transition temperatures, and typically 0.8 times. Those runs had passed the checks that this one failed."}}, "run_times": {"this_property": ["PBEsol single point, 2 runs (8 atoms): 7 s (75 k-points) and 19 s (432 k-points) on 4 vCPUs (AMD EPYC).", "PBEsol relaxation (8 atoms, 200 k-points, 5 steps): 20 s on 4 vCPUs (AMD EPYC).", "PBEsol+SOC DFPT electron–phonon coupling with its ground state, Boltzmann resistivity and Eliashberg equations, stopped early after an imaginary phonon (8 atoms, 243 k-points, 9-point q-mesh): 13 h on 60 vCPUs (Intel Xeon).", "PBEsol+SOC DFPT electron–phonon coupling with its ground state, Boltzmann resistivity and Eliashberg equations (8 atoms, 128 k-points, 16-point q-mesh, 3,456-point fine k- and q-mesh): 5.5 h on 60 vCPUs (AMD EPYC).", "Together these used 1116 vCPU-hours."]}}